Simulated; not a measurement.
{"property": "capture of carriers at a defect's level", "host": "wurtzite GaN", "formula": "GaN", "space_group": "P6_3mc", "defect": "In on a site of Ga next to P on a site of N", "symbol": "In_Ga–P_N", "level": "(+2/+1)", "series": ["Capture at the levels of In_Ga–P_N in wurtzite GaN", "Capture at the (+2/+1) level of In_Ga in wurtzite GaN, alone and with a neighbouring defect", "Capture at the (+2/+1) level of P_N in wurtzite GaN, alone and with a neighbouring defect"], "method": "Every value is calculated by DFT, and not measured, in our plane-wave PAW DFT code. Each is under its method's name: the screened hybrid HSE06; DD-r²SCAN, which is r²SCAN with a share of 1/ε∞ = 0.184 of unscreened exact exchange; the middle-range hybrid HISS; or plain r²SCAN, whose gap is too narrow. The cell has 156 sites, on r²SCAN's lattice, with one mean-value k-point and smooth cutoffs centred on 480 eV (HSE06 and HISS) and 510 eV (DD-r²SCAN and r²SCAN). Each charge's start came from a search of many sites, shapes and spins in r²SCAN and HSE06, on an earlier build. HSE06 relaxed those starts. To find two states that a downhill path joins, one charge's structure is then given the other charge and relaxed. Each method relaxed both states at those spins, and followed each along the line through the minima, with closed shells kept unpolarised. Lower electronic states were searched for at both minima's structures, and not at the other points. The points take a looser SCF tolerance than the default, which moved a test's energy by under 0.2 meV. Where the carrier leaves its orbital on the defect, the difference of the two curves is extended as a straight line. Levels have Kumagai and Oba's correction (Phys. Rev. B 89, 195205), and count from that method's own band edges. The ions beyond the cell are added, as a second vibration that a point charge displaces, to the relaxation energies, Huang–Rhys factors, light, barriers and cross-sections. Cross-sections follow Alkauskas, Yan and Van de Walle (Phys. Rev. B 90, 075202), on each method's anharmonic curves. All take HSE06's electron–phonon coupling with the bands within 26 meV of the edge, uncorrected for the cell's charge, and a point charge's Sommerfeld factor at HSE06's harmonic mean mass. That analysis is by our own code. There is no spin–orbit coupling, dispersion term, vibrational entropy or narrowing of the gap by vibrations.", "lab_check": {"result": "This kind missed most of the marks that were set before it was compared with measurements. Only its levels passed. The figures are HSE06's, mostly for Si, Ge and GaN, and no gate oxide or silicon nitride was checked.", "levels": "Passed in HSE06 and DD-r²SCAN, and missed in the other two. 55 of 57 were found, and missed by 0.13 eV on average (10% of the gap), and by up to 0.67. DD-r²SCAN's missed by 0.13, HISS's by 0.18 and r²SCAN's by 0.28. Differences within a host missed by 0.14 eV, which is 90% of their mean size, though those over 0.2 eV had the right sign in 93% of pairs. The only three in oxides (Ga₂O₃ and ZnO) were all about 0.4 eV too shallow (34 to 71% of their depth). HSE06's gaps of GaN and AlN are 8% too narrow, and the other hybrids' 5 to 16% too wide. Oxides' gaps may be further off.", "relaxation_energies": "Missed. 20 were too large by 0.17 eV on average (53% of the measured mean), as an offset and not a factor, and the other hybrids' were larger still. In GaN about 0.07 eV of that comes from how the measured ones are defined. Changes within a host were good to 28%, and those over 0.1 eV had the right sign in 96% of pairs. Ten phonon energies were 37% too low, largely as they leave out the ions beyond the cell.", "light": "Missed. All 16 energies were too low, by 0.45 eV on average (17%; DD-r²SCAN's missed by 12% and HISS's by 11%) and by up to 1.3 in ZnO, though changes over 0.2 eV within a host all had the right sign. Ten widths in GaN were within 11% on average, but their order was unreliable.", "cross_sections": "Missed badly. 30 of 44 got a value. The 16 that release under three times their relaxation energy were off by a median factor of 10, and by up to 10⁵. The other 14 were off by a median factor of about 6,000, and by up to 10¹⁰ or more, nearly all too low, as were all 7 at attractive centres.", "barriers": "Missed. The cross-sections' own had a value for only 11, which missed by 0.02 eV on average, or as much as their size. Of the 16 classical barriers on the curves, 8 were under 0.1 eV, and the rest were 0.12 to 2.3 eV. So a high barrier or a small cross-section here doesn't show that the real capture is slow."}, "known_error": "A random sample, of 69 levels of 25 defects, was repeated in HSE06 in a cell about twice as large, at one k-point. In gaps over 2 eV the levels moved by 0.3% of the gap on average, the relaxation energies by 1.5% of their mean and the barriers by 5% of theirs. In narrower gaps those were 1.3%, 7% and 27%, the last mostly in a few cases. Cross-sections typically moved under twofold, but at worst by over 10⁵ (in Ge). By the later, fuller set of those repeats, about one in nine distances between the minima, and one in seven Huang–Rhys factors, moved by 10% or more. Searching 26 crossings in all coordinates changed their barriers by about 20% of their mean, and lowered 5 by over 0.1 eV. In a small cell, VASP's HSE06 repeated 172 sums of the two relaxation energies to 0.3% of their mean in the wider gaps, and to 0.5% in the narrower. In one more it ended in another electronic state, and was 55% higher. A barrier that rests on an extended curve is rough. Searching 61 defects again, with three times the random moves, found a lower state at 7 of their 183 stable charges (4%).", "definitions": "Q is the mass-weighted distance along the straight line from the higher charge's minimum (x = 0) to the lower's (x = 1). A charge's relaxation energy is its energy at the other's structure above its own minimum. Its phonon energy is from the cell's curvature along Q about that minimum, and its Huang–Rhys factor counts the phonons in its relaxation. A barrier on the curves is the least classical energy at which the two states meet, with the carrier at its band's edge. Tunnelling or a crossing off the line can make a real activation energy far lower, and a repulsive centre's field adds to it. Marcus's is (released − λ)²/4λ, for the mean relaxation energy λ, where the two are within twofold. A capture is inverted if it releases more than the final charge's relaxation energy. Light's energies are vertical ones, between the level and that band's edge. They're given where they lie in the gap and both charges keep the carrier on the defect, and don't show that it glows. A width is at half height, for a Gaussian. It takes one vibration along the line for all those in the cell, and so is narrower than they would give wherever soft and stiff ones both take part. A cross-section is for direct capture by many phonons alone, into one final structure, and is the coefficient over √(3kT/m), with the density-of-states mass. It leaves out capture through excited or hydrogen-like states, other vibrations, Auger capture and light, so a real one can be far larger. The carrier is taken to be in its band, though many oxides trap holes by themselves. A host's atom between the sites, with an empty site beside it, has sometimes just swung aside by about 1 Å, with its bonds whole. A small v is a vacancy.", "notes_with_values_in_HSE06_unless_they_name_another_method": ["Some of these results are doubtful; see the notes after them."], "band_gap_eV": {"HSE06": 3.21, "DD-r²SCAN": 3.69, "HISS": 4.06, "r²SCAN": 2.36}, "level_above_valence_band_eV": {"HSE06": 0.14, "DD-r²SCAN": 0.21, "HISS": 0.47, "r²SCAN": -0.67}, "distance_between_the_minima_u½Å": {"HSE06": 7.25, "DD-r²SCAN": 7.2, "HISS": 7.19, "r²SCAN": 7.27}, "longest_move_of_an_atom_Å": {"HSE06": 0.82, "DD-r²SCAN": 0.82, "HISS": 0.83, "r²SCAN": 0.83}, "part_of_each_relaxation_energy_from_ions_beyond_the_cell_eV": 0.14, "states": [{"charge": 2, "net_spin_μB": 0, "structure_in_HSE06": "One P lies 0.71 Å from a 4-fold site of N, with 1 N at 1.83 Å, 3 Ga at 2.24 to 2.26 Å and 1 In at 2.63 Å. One In lies on a 4-fold site of Ga, with 3 N at 2.08 to 2.10 Å and 1 P at 2.63 Å. Those two atoms are 2.63 Å apart. Of the host's other atoms, these have drawn apart: Ga–N from 1.95 to 2.98 Å.", "relaxation_is_a_rough_one_from_an_extended_curve_in": "HSE06, DD-r²SCAN and r²SCAN", "relaxation_energy_eV": {"HSE06": 0.92, "DD-r²SCAN": 0.86, "HISS": 1.31, "r²SCAN": 0.76}, "phonon_energy_meV": {"HSE06": 44, "DD-r²SCAN": 43, "HISS": 46, "r²SCAN": 41}, "Huang_Rhys_factor": {"HSE06": 19.0, "DD-r²SCAN": 18.0, "HISS": 27.0, "r²SCAN": 17.0}}, {"charge": 1, "net_spin_μB": 1, "structure_in_HSE06": "One P lies on a 4-fold site of N, with 3 Ga at 2.22 to 2.24 Å and 1 In at 2.43 Å. One In lies 0.30 Å from a 4-fold site of Ga, with 3 N at 2.07 Å and 1 P at 2.43 Å. Those two atoms are 2.43 Å apart.", "relaxation_energy_eV": {"HSE06": 2.35, "DD-r²SCAN": 2.49, "HISS": 2.58, "r²SCAN": 2.43}, "phonon_energy_meV": {"HSE06": 37, "DD-r²SCAN": 38, "HISS": 39, "r²SCAN": 39}, "Huang_Rhys_factor": {"HSE06": 60.0, "DD-r²SCAN": 63.0, "HISS": 64.0, "r²SCAN": 60.0}}], "electron_capture": {"reaction": "In_Ga–P_N(+2) + e⁻ → In_Ga–P_N(+1)", "centre": "attractive", "energy_released_eV": {"HSE06": 3.08, "DD-r²SCAN": 3.48, "HISS": 3.59, "r²SCAN": 3.04}, "barrier_rests_on_an_extended_curve_in": "HSE06 and r²SCAN", "barrier_on_the_curves_eV": {"HSE06": "0.2 to 0.4, by where the extension begins", "r²SCAN": "0.1 to 0.2, by where the extension begins"}, "Marcus's_barrier_eV": {"HISS": 0.34}, "emitted_light_eV": {"HSE06": 0.73, "DD-r²SCAN": 0.99, "HISS": 1.0, "r²SCAN": 0.61}, "its_width_at_0_K_eV": {"HSE06": 0.36, "DD-r²SCAN": 0.38, "HISS": 0.38}, "doubts_on_the_cross_section": "In DD-r²SCAN and HISS the curves cross close to the minimum at which the coupling was taken, where a coupling that is linear in the move vanishes, so the cross-section may be off tenfold or more, mostly by being too small. An attractive centre often captures much faster through its hydrogen-like states.", "direct_multiphonon_cross_section_at_300_K_cm²": {"DD-r²SCAN": 5.7e-18, "HISS": 5e-18}, "its_range_among_the_hybrids_in_decades": 0.1, "in_HSE06": {"coupling_eV_per_u½Å": 0.22, "coupling_taken_at": "In_Ga–P_N(+2)", "Sommerfeld_factor_at_300_K": 15.0}}, "hole_capture": {"reaction": "In_Ga–P_N(+1) + h⁺ → In_Ga–P_N(+2)", "centre": "repulsive", "energy_released_eV": {"HSE06": 0.14, "DD-r²SCAN": 0.21, "HISS": 0.47, "r²SCAN": -0.67}, "Marcus's_barrier_eV": {"HISS": 0.28}, "absorbed_light_that_frees_the_carrier_eV": {"HSE06": 2.49, "DD-r²SCAN": 2.7, "HISS": 3.06, "r²SCAN": 1.76}, "direct_multiphonon_cross_section_at_300_K_cm²": {"HSE06": "under 1e-24", "DD-r²SCAN": "under 1e-24", "HISS": "under 1e-24", "r²SCAN": "under 1e-24"}, "in_HSE06": {"coupling_eV_per_u½Å": 0.024, "coupling_taken_at": "In_Ga–P_N(+2)", "Sommerfeld_factor_at_300_K": 0.0056}}, "agreement_between_methods": {"the_level_lies": {"in the gap's lower half": "HSE06, DD-r²SCAN and HISS", "outside the gap": "r²SCAN"}, "the_lower_barrier_on_the_curves_is": {"the hole's": "DD-r²SCAN and HISS"}, "the_electron's_capture_is": {"inverted": "HSE06, DD-r²SCAN, HISS and r²SCAN"}, "the_hole's_capture_is": {"not inverted": "HSE06, DD-r²SCAN, HISS and r²SCAN"}, "range_of_λ_among_the_hybrids_as_percent_of_its_mean": 18}, "atoms_in_HSE06": {"orbital_that_takes_the_carrier": "By Löwdin's projections at x = 0.43 and one k-point, which can make like atoms differ, it has 32% on P1 (mostly p), 25% on N1 (mostly p) and 8% on In1 (mostly p), and 5% on the half of the atoms that is furthest from the defect.", "bonds_and_near_distances_that_change_most_Å_from_+2_to_+1": ["P1–N1 1.834 → 3.114", "Ga6–N1 2.976 → 1.937", "P1–In1 2.628 → 2.432", "Ga5–N1 2.033 → 1.955", "Ga4–N1 2.039 → 1.964", "Ga6–N6 1.877 → 1.949"], "columns": "atom | place at x = 0, in Å from the defect's middle | move to x = 1, in Å | moments at x = 0 and 1, in μB | Bader charges likewise", "nearest_atoms": ["P1 | -0.01 1.25 -0.42 | 0.11 -0.50 0.10 | 0.00 0.36 | -0.29 -0.90", "In1 | 0.01 -1.25 0.42 | 0.10 -0.29 0.08 | 0.00 0.09 | 1.50 1.45", "N1 | -1.00 2.79 -0.35 | -0.55 0.60 0.11 | 0.00 0.04 | -1.69 -1.66", "N2 | -1.66 -2.24 -0.31 | 0.00 -0.02 0.00 | 0.00 0.08 | -1.65 -1.62", "N3 | 0.08 -1.24 2.50 | 0.01 -0.03 0.05 | 0.00 0.05 | -1.65 -1.64", "N4 | 1.76 -2.18 -0.28 | 0.10 -0.11 -0.02 | 0.00 0.04 | -1.64 -1.63", "Ga1 | 1.98 1.67 0.52 | -0.01 -0.07 0.02 | 0.00 0.03 | 1.53 1.53", "Ga2 | 0.10 0.58 -2.57 | -0.01 -0.02 0.02 | 0.00 0.01 | 1.55 1.55", "Ga3 | -1.97 1.45 0.70 | 0.20 0.18 -0.18 | 0.00 0.01 | 1.52 1.53", "N5 | 1.86 3.43 -0.24 | -0.15 -0.09 0.01 | 0.00 0.10 | -1.67 -1.64", "Ga4 | -1.44 3.24 -2.29 | -0.07 0.09 0.09 | 0.00 0.00 | 1.69 1.70", "Ga5 | 0.24 4.21 0.42 | -0.15 0.03 -0.01 | 0.00 0.00 | 1.69 1.70", "Ga6 | -3.36 4.39 0.50 | 0.23 -0.08 -0.10 | 0.00 0.00 | 1.61 1.69", "N6 | -3.09 4.24 2.35 | -0.01 0.03 -0.01 | 0.00 0.00 | -1.67 -1.69"]}, "curves_in_HSE06": {"columns": "x | Q in u½Å | the cell's energy in eV above its own minimum, of In_Ga–P_N(+2) | of In_Ga–P_N(+1). Brackets mark a point that the curve leaves out, as one charge's electrons are changing their state there or before it, and a dash one that wasn't obtained.", "points": ["-0.34 | -2.44 | 2.682 | (5.504)", "-0.27 | -1.98 | 1.461 | (4.241)", "-0.20 | -1.43 | 0.622 | (3.312)", "-0.16 | -1.13 | 0.348 | (2.966)", "0.00 | 0.00 | 0.000 | 2.208", "0.14 | 1.04 | 0.140 | 1.781", "0.29 | 2.07 | 0.404 | 1.378", "0.43 | 3.11 | 0.657 | 0.988", "0.57 | 4.14 | 0.830 | 0.640", "0.71 | 5.18 | 0.895 | 0.346", "0.86 | 6.21 | 0.827 | 0.115", "1.00 | 7.25 | (0.733) | 0.000", "1.17 | 8.50 | (1.057) | 0.342", "1.22 | 8.85 | (1.330) | 0.617", "1.31 | 9.52 | (2.152) | 1.444", "1.40 | 10.11 | (3.369) | 2.663"]}, "repeats": {"HSE06_in_72_sites_at_one_k_point": {"note": "A relaxation energy is a rough one, from an extended curve.", "level_above_valence_band_eV": 0.08, "distance_u½Å": 7.25, "relaxation_energies_eV": [0.84, 2.39], "barriers_eV": {"hole": 0.83}}}, "host_crystal": {"primitive_cell_Å": ["3.1839 0.0000 0.0000", "-1.5920 2.7574 0.0000", "0.0000 0.0000 5.1846"], "supercell_matrix": [[3, -1, 1], [-2, -3, 2], [1, -2, -2]], "nearest_image_Å": 12.6, "means_over_directions_in_r²SCAN": {"optical_permittivity": 5.43, "static_permittivity": 9.95, "mean_longitudinal_optical_phonon_meV": 91}, "masses_of_one_band_and_valley_in_HSE06": {"electron": {"density_of_states": 0.2, "harmonic_mean": 0.2}, "hole": {"density_of_states": 1.4, "harmonic_mean": 0.51}}}, "notes_on_the_results": {"notes_with_values_in_HSE06_unless_they_name_another_method": ["At the other charge's structure In_Ga–P_N(+2) has a lower electronic state than the one whose values are given: by 0.31 eV in HISS (net spin 2 μB).", "This In_Ga–P_N(+1) lies 0.06 eV above the lowest that was found at that charge. The level between the two charges' lowest states is at 0.08 eV from the valence band's edge.", "In the search for starts this pair at +2 and +1 lay above its separated parts at every Fermi level, so there it isn't bound, and would last only while they can't move.", "In HSE06 and DD-r²SCAN a curve has a hump between the minima, so the straight line is a poor path, and its barriers, phonon energies and cross-sections may be far off.", "In HISS the carrier changes its orbital on the defect between the minima. The curves keep to one orbital, so barriers beyond that change are less sure.", "In HISS and r²SCAN an atom moves by over 0.6 Å, so one straight vibration describes the change only roughly.", "In r²SCAN the level lies outside the gap, so one of the two charges would give up its carrier to a band.", "In r²SCAN the range of the electron's barrier includes an extension from a point at which two orbitals seem to mix, which tends to be too high.", "In r²SCAN the curves leave out one or more points at or between the minima, from where the energy or slope breaks from their trend, so barriers beyond that are less sure."]}, "run_times": ["HSE06 relaxation and search for lower electronic states in our DFT code, 3 runs (156 atoms): 20 to 42 s each on one H100.", "HSE06 in our DFT code: both charges' relaxations, the points of both curves, and the searches for lower electronic states, 2 runs (72 to 156 atoms): 140 to 238 s each on one H100.", "HSE06 relaxation of the perfect supercell, and band edges in the primitive cell, in our DFT code (156 atoms): 19 s on one H200.", "HSE06 electron–phonon couplings with the band edges in our DFT code (156 atoms): 56 s on one H100.", "DD-r²SCAN in our DFT code: both charges' relaxations, the points of both curves, and the searches for lower electronic states (156 atoms): 288 s on one H100.", "DD-r²SCAN relaxation of the perfect supercell, and band edges in the primitive cell, in our DFT code (156 atoms): 17 s on one H200.", "HISS in our DFT code: both charges' relaxations, the points of both curves, and the searches for lower electronic states (156 atoms): 402 s on one H100.", "HISS relaxation of the perfect supercell, and band edges in the primitive cell, in our DFT code (156 atoms): 28 s on one H200.", "r²SCAN in our DFT code: both charges' relaxations, the points of both curves, and the searches for lower electronic states (156 atoms): 939 s on 32 vCPUs (Intel Xeon 6975P-C).", "r²SCAN relaxation of the perfect supercell, and band edges in the primitive cell, in our DFT code (156 atoms): 12 s on one H200.", "HSE06 relaxation of the perfect supercell, and band edges in the primitive cell, in our DFT code (72 atoms): 15 s on one H100."]}